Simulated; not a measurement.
{"formula": "LaPtCrO6", "space_group": "P-31c", "property": "relaxed structure and formation energy", "method": {"name": "r²SCAN", "program": "our DFT code", "known_error": "On oxides and halides in our tests, it missed measured formation enthalpies by 0.07 eV per atom and volumes by 1% on average. Its competing phases and elements may have used any of our builds. Put on one zero, their energies agreed within 0.13 meV per atom in nine of ten, but about one magnetic run in fifty ended in another state."}, "notes": ["A learned potential took the relaxation's first steps, and DFT finished it. No distortion of lower symmetry was looked for, except any that an order of spins or orbitals brings, so the crystal may be unstable against one.", "The values with spin–orbit coupling rest on a further run, with no atom moved and the spins started along c. All the others leave it out. In our tests on six compounds, our DFT code and VASP differed by 0.01 eV per atom on average in the coupling's effect on the formation energy.", "The hull is built from a list of measured and predicted phases of these elements, in the same method. Most of those were relaxed by a learned potential and then loosely by DFT, which in a few left the potential's cell as it was.", "In our tests the cohesive energies of 22 transition metals missed by 0.4 eV per atom on average, and a compound carries its elements' errors in proportion.", "Our list of phases has no other structure of this formula, so none was compared.", "Its two gaps alone don't show whether spin–orbit coupling has inverted the bands.", "With spin–orbit coupling a gap in r²SCAN is usually too narrow, unless the bands are inverted, so it needn't be nearer the real one than the gap without.", "r²SCAN can choose the wrong magnetic order, or give one to a crystal that really has none."], "caution": "Some of these results are doubtful; see the notes after them.", "structure": {"cell": {"a": 5.136, "c": 10.213}, "sites": [["La", "2b", 0, 0, 0], ["Pt", "2c", "1/3", "2/3", 0.25], ["Cr", "2d", "2/3", "1/3", 0.25], ["O", "12i", 0.0152, 0.3847, 0.6461]], "relaxed_in": "r²SCAN", "before_relaxation": {"source": "a calculated one from the Open Quantum Materials Database", "space_group": "P-31c", "cell": {"a": 5.166, "c": 10.182}, "sites": [["La", "2b", 0, 0, 0], ["Pt", "2c", "1/3", "2/3", 0.25], ["Cr", "2d", "2/3", "1/3", 0.25], ["O", "12i", 0.0068, 0.3759, 0.6429]]}}, "values": {"formation_energy_eV_per_atom": -1.998, "energy_above_hull_meV_per_atom": 104, "cohesive_energy_eV_per_atom": 5.35, "band_gap_eV": 0.35, "gap_is_direct": false, "least_direct_gap_eV": 0.4, "density_g_per_cm3": 6.86, "volume_Å3_per_atom": 12.96, "magnetic_order": "antiferromagnetic", "kind_of_order_is_decided_in_this_method": false, "net_moment_μB_per_formula_unit": 0.0, "formation_energy_with_spin_orbit_eV_per_atom": -2.011, "band_gap_with_spin_orbit_eV": 0.13, "dimensions_of_bonding": 3, "is_polar": false, "nearest_neighbours_Å": {"Cr–O": 1.88, "Pt–O": 1.98, "La–O": 2.45}, "neighbours": {"La": "6 O at 2.45 Å [LaO₆ octahedron, angles 87 to 93°]", "Pt": "6 O at 1.98 Å [PtO₆ octahedron, angles 77 to 96°]", "Cr": "6 O at 1.88 Å [CrO₆ octahedron, angles 82 to 96°]", "O": "1 Cr at 1.88 Å, 1 Pt at 1.98 Å (Cr–O–Pt 100°) and 1 La at 2.45 Å"}, "shortest_distances_of_other_pairs_Å": {"Pt–Cr": 2.97, "La–Pt": 3.91, "La–Cr": 3.91}, "lowest_mixture_of_other_formulas": [{"formula": "La2Cr3O12", "space_group": "Fddd", "share_of_atoms": 0.63, "formation_energy_eV_per_atom": -2.494, "structure_is_by_analogy": true}, {"formula": "LaPt2O4", "space_group": "I4_1/a", "share_of_atoms": 0.259, "formation_energy_eV_per_atom": -1.785, "structure_is_by_analogy": true}, {"formula": "PtO2", "space_group": "Pnnm", "share_of_atoms": 0.111, "formation_energy_eV_per_atom": -0.625, "structure_is_from": "the Materials Project"}], "energy_above_that_mixture_meV_per_atom": 104}, "notes_on_the_results": {"notes": ["Through its 6 O, La shares corners with 6 Pt and 6 Cr. Through its 6 O, Pt shares edges with 3 Cr, and corners with 6 La. Through its 6 O, Cr shares edges with 3 Pt, and corners with 6 La.", "The formation energy is relative to double hcp La, fcc Pt, antiferromagnetic bcc Cr and O₂ molecules.", "The magnetic order is undecided, since the lowest states are too close to rank with confidence.", "The gap depends on the order: in r²SCAN and on the same k-points, another state, with a net moment of 1.0 μB per formula unit, has a gap that is 0.22 eV narrower.", "The band gap is indirect, from a point near k = (0.67, −0.33, 0.29) to Γ. The least direct gap lies at a point near k = (0.67, −0.33, 0.33). Here k is in the reciprocal axes of the conventional cell.", "Without a U, the gap in r²SCAN of a compound with moments on an open d shell can be several times too narrow."]}, "run_times": {"relaxation_and_ground_state": ["The learned potential PET-OMat, first guess at the structure, which DFT may not use (18 atoms): 10 s on 4 vCPUs (AMD EPYC).", "Our DFT code, r²SCAN single point, 7 runs (18 atoms): from 9 s (108 k-points, light settings) to 23 s (108 k-points, spin-polarised, light settings) on 4 vCPUs (AMD EPYC), summing to 1.9 min.", "Our DFT code, r²SCAN single point, 10 runs (spin-polarised): from 13 s (36 atoms, 48 k-points, light settings) to 23 s (36 atoms, 54 k-points, light settings) on 16 vCPUs (AMD EPYC), summing to 2.9 min.", "Our DFT code, r²SCAN relaxation (18 atoms, 196 k-points, spin-polarised, 7 steps): 23 s on 16 vCPUs (AMD EPYC).", "Our DFT code, r²SCAN single point with band energies, 2 runs (18 atoms, 256 k-points, spin-polarised): 21 s (bands at 22 k-points) and 28 s (bands at 72 k-points) on 16 vCPUs (AMD EPYC).", "Our DFT code, r²SCAN single point with band energies (18 atoms, 75 k-points, bands at 9 k-points, spin-polarised): 27 s on 4 vCPUs (AMD EPYC).", "Our DFT code, r²SCAN+SOC single point with band energies, 2 runs (18 atoms, 75 k-points): 97 s (bands at 9 k-points) and 3.6 min (with a search for the band edges over many further k-points) on 16 vCPUs (AMD EPYC).", "Together these used 2.6 vCPU-hours."]}}